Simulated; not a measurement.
{"property": "migration barrier, by several methods", "host": "YOF", "host_structure": "rhombohedral", "defect": "interstitial H", "charge": -1, "unpaired_electrons": 0, "definition": "The highest point of the lowest path that was found on which the guest can travel without end in at least one direction, counted from the defect's lowest form (a form is a relaxed local minimum), at a fixed charge and spin. As for diffusion in equilibrium, the path needn't pass through that form, though a guest that starts there has to get out of it first. The guest may take a host atom's site while that atom stays beside it (within 3.3 Å for the lowest form, unless the path has a lower one, and about 4.7 Å on the way, or 0.3 Å more in the larger cell). It leaves out the energy to form the defect, and any trapping at others. That path is r²SCAN's, for travel in all three dimensions. A rough first look in r²SCAN tried the charges +1 and −1. This one was taken as the lowest of those over part of the gap. It needn't be the stable one at a given Fermi level.", "in_every_method": "The structures are r²SCAN's, in fixed supercells on the host's r²SCAN lattice, and the other methods' values are at those. A method shares the doubts of those that it builds on. There is no zero-point, thermal or spin–orbit term, and the two functionals have no added dispersion term. The values are for supercells with no spin polarisation, and a state with opposite moments on two parts of the defect can be lower. A charged cell has a uniform background, and no correction, which would nearly cancel in a barrier.", "check_against_measurements": "The only measured barriers of interstitials in oxides were of H, Li and He in TiO₂, SnO₂ and In₂O₃. The methods agreed far better with each other than with those. The search can miss a lower form or path, which no later method would mend, and a measured barrier can include trapping or be along a harder direction.", "methods": [{"method": "r²SCAN", "program": "dft", "how": "Plane-wave PAW DFT, on the host's r²SCAN lattice, with the supercell fixed and all atoms free. Forms were relaxed from many starts and joined by climbing-image elastic bands, in r²SCAN at 420 eV, in 96 sites with one mean-value k-point. The search then went on from its low forms and hops in 288 sites with the Γ point. In all it took 71 relaxations and 41 bands in r²SCAN. r²SCAN's barrier is from single points on the deciding structures, at 520 eV with one mean-value k-point. Those runs were made earlier, and aren't among the times below.", "known_error": "It missed 5 measured barriers in oxides by 0.42 eV on average (at worst 1.16 too low).", "barrier_eV": 1.3}, {"method": "HSE06", "program": "dft", "how": "r²SCAN's value, plus the change from r²SCAN to HSE06 in self-consistent single points, in 96 sites at 520 eV with one mean-value k-point.", "known_error": "It missed 5 measured barriers in oxides by 0.44 eV on average (at worst 1.17 too low).", "barrier_eV": 1.34}, {"method": "RPA+ on r²SCAN's orbitals", "program": "dft", "how": "r²SCAN's value, plus the change from r²SCAN to exact exchange with random-phase correlation and a local short-range correction, evaluated once on r²SCAN's orbitals. That is for the whole cell of 96 sites at 500 eV, without the cores' correlation, at the one k-point (½, ½, 0).", "known_error": "It missed 5 measured barriers in oxides by 0.47 eV on average (at worst 1.16 too low). Another k-point moved its change by up to 0.24 eV in a test with a small gap, and by 0.03 or less in four others.", "barrier_eV": 1.31, "each_run_with_its_scf": ["24.4 minutes on 32 vCPUs, with 23 GiB", "25.9 minutes on 32 vCPUs, with 23 GiB"]}, {"method": "RPA+ on HSE06's orbitals", "program": "dft", "how": "HSE06's value, plus the change from HSE06 to exact exchange with random-phase correlation and a local short-range correction, evaluated once on HSE06's orbitals. That is for the whole cell of 96 sites at 500 eV, without the cores' correlation, at the one k-point (½, ½, 0).", "known_error": "It missed 5 measured barriers in oxides by 0.47 eV on average (at worst 1.16 too low). Other k-points moved its change by up to 0.05 eV in five hops in Si and Ge.", "barrier_eV": 1.31, "each_run_with_its_scf": ["32.4 minutes on 32 vCPUs, with 29 GiB", "32.9 minutes on 32 vCPUs, with 29 GiB"]}, {"method": "CCSD(T) embedded in RPA+", "program": "dft", "how": "The value in RPA+ on HSE06's orbitals, plus the change when coupled cluster with singles, doubles and perturbative triples replaces it for a region around the defect, in the same cell and at the same k-point. It keeps about 8 to 11 virtual natural orbitals for each occupied one, with an MP2 correction for more. The rest of the crystal stays in RPA+.", "known_error": "It missed 5 measured barriers in oxides by 0.46 eV on average (at worst 1.13 too low). A larger region or more virtual orbitals moved it by up to 0.03 eV in five simple closed-shell hops.", "why_null": "It wasn't run, since a region of whole shells, with all the nearest neighbours of the atoms that change, would have over about 48 occupied orbitals, the limit that was set for these machines' memory.", "barrier_eV": null}], "structures": {"about": "r²SCAN's places in the smaller cell, in Å, of the atoms near the change, at the minimum and then at the saddle, where like atoms are paired by nearness. The saddle needn't lie beside the minimum, so the arrows needn't show a single hop, and an atom's periodic image may be nearer to the guest than the place that is shown.", "unit_cell_ang": [[3.796, 0.0, 0.0], [-1.898, 3.288, 0.0], [0.0, 0.0, 18.905]], "supercell_ang": [[-7.593, -4.384, -6.302], [0.0, 8.767, -6.302], [7.593, -4.384, -6.302]], "atoms": ["H 0.00 0.00 0.00 → 0.07 -1.42 -2.89", "F 0.00 0.00 -2.51 → -0.84 0.60 -2.76", "F 1.90 -1.10 -3.81 → 2.05 -1.06 -3.86", "Y 0.00 2.12 -1.35 → -0.07 2.24 -1.41", "Y 0.00 0.00 -4.87 → -0.02 -0.08 -4.76", "Y 1.83 -1.06 -1.35 → 1.84 -1.18 -1.46", "F 0.00 2.19 -3.81 → 0.08 2.41 -3.85", "O 0.00 -2.29 -0.88 → 0.00 -2.22 -0.71", "Y -1.83 -1.06 -1.35 → -1.81 -1.08 -1.49", "O -1.98 1.15 -0.88 → -1.94 1.12 -0.71", "F -1.90 -1.10 -3.81 → -2.12 -1.23 -3.94", "O 1.98 1.15 -0.88 → 1.75 1.00 -0.97", "O 0.00 2.29 0.90 → 0.01 2.22 0.88", "O -1.98 -1.14 0.90 → -1.90 -1.10 0.88", "O 1.98 -1.14 0.90 → 1.91 -1.10 0.88", "F 0.00 0.00 2.53 → -0.01 0.00 2.49", "Y 0.00 -2.12 1.37 → -0.01 -2.20 1.46", "Y 1.84 1.06 1.37 → 1.86 1.06 1.38", "Y -1.84 1.06 1.37 → -1.92 1.09 1.45", "F 1.90 -3.30 -2.46 → 1.89 -3.34 -2.46", "O 0.00 -2.19 -5.42 → -0.01 -2.22 -5.47", "F -1.90 -3.30 -2.46 → -1.88 -3.32 -2.43", "O -1.90 1.10 -5.42 → -1.89 1.08 -5.42", "F -1.90 3.29 -2.46 → -1.94 3.29 -2.44", "F -3.80 0.00 -2.46 → -3.78 0.03 -2.45", "F 0.00 -4.40 -3.82 → -0.02 -4.41 -3.85", "Y 1.91 -3.28 -4.86 → 1.88 -3.28 -4.87"]}, "run_times": ["r²SCAN single point, in the DFT code, 2 runs (97 atoms): 12 s each on 16 vCPUs (AMD EPYC).", "HSE06 single point, in the DFT code, 2 runs (97 atoms): 40 to 64 s each on 16 vCPUs (AMD EPYC).", "RPA+ single point on r²SCAN's orbitals, in the DFT code, 2 runs (97 atoms): 1,469 to 1,559 s each on 32 vCPUs (AMD EPYC).", "RPA+ single point on HSE06's orbitals, in the DFT code, 2 runs (97 atoms): 1,948 to 1,977 s each on 32 vCPUs (AMD EPYC)."]}